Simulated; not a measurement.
{"material": "amorphous Si₀.₈P₀.₂O₂.₁ on GaN", "family": "amorphous insulators on GaN and silicon carbide", "design": {"channel": "GaN", "host": "Si", "guest": "P", "share": 0.2, "nitrogen": 0}, "what": "one cell of amorphous Si₀.₈P₀.₂O₂.₁", "formula": "O84P8Si32", "method": "Quenched from the melt with the learned potential PET-MAD, which also gave the vibrations, and relaxed with its cell in r²SCAN (our DFT code). The gap with vibrations is from one snapshot, so its difference from the gap at rest is noisy. A gap is at Γ. It passes over one filled level for every 20 anions, and up to as many empty ones that are spread over fewer than ten atoms. The optical permittivity is from r²SCAN in VASP.", "check_against_measurements": {"summary": "Barriers for holes were compared with 18 photoemission values from three groups, mostly of simple oxides on GaN. A change of insulator within one group's values was 0.63 eV off, against 1.03 eV for predicting no change, but among the metal oxides alone it was hardly better than predicting no change. Barriers for electrons failed the same check (1.6 eV off, no better than no change), and oxynitrides, the interface's own dipole and the other properties are unchecked.", "properties": {"barrier for holes": {"bar": "missed, with an error in a change of 0.63 eV, where 0.5 was allowed and predicting no change gives 1.03", "least_change_taken_as_resolved": "0.65 eV"}}, "failed": {"barrier for electrons": "an error in a change of 1.63 eV, against a bar of 0.50 and 1.60 for predicting no change"}}, "known_limit": "Against 12 measured cases on GaN and SiC, ten of this method's conduction edges were within about 0.8 eV, as often high as low. MgO's was about 3 eV too low, and that of an oxide of Al and Ti 1.5 eV too high. So a change in the barrier for electrons between insulators was no better than predicting none.", "caveats": ["By our own rule, a cell is partly crystallised if its cations' strongest Bragg peak is over half a perfect crystal's. Glassy ones have 0.15 to 0.4 of it, and some lie between.", "The hybrid's gaps of these glasses can miss those of real films by about 2 eV either way. Silica's is 9.9 eV against a measured 8.9 (Afanas'ev and Stesmans, 2000), and MgO's barriers on GaN are 2.3 eV for holes and 0.1 for electrons, against a measured 1.2 and 2.8 (Supardan and colleagues, 2019)."], "quench_ps": 13.8, "partly_crystallised": false, "density_g_cm3": 2.269, "optical_permittivity_zz": 2.147, "gap_ev": {"r2scan": 5.458, "hse06": 6.586, "dielectric_dependent_pbe0": 9.61, "dielectric_dependent_pbe0_with_vibrations": 9.001}, "cations": {"P": {"anions_around": 4.0, "median_bond_angstrom": 1.551}, "Si": {"anions_around": 4.062, "median_bond_angstrom": 1.62}}, "largest_force_left_ev_angstrom": 0.023, "structure_from_learned_potential": {"lattice_angstrom": [[12.208, 0.0, 0.0], [0.0, 12.208, 0.0], [0.0, 0.0, 12.208]], "sites_fractional": [["O", 0.6143, 0.0987, 0.293], ["O", 0.2629, 0.117, 0.3424], ["O", 0.5151, 0.9102, 0.2862], ["O", 0.1323, 0.7959, 0.2445], ["O", 0.6887, 0.4698, 0.414], ["O", 0.714, 0.2156, 0.4398], ["O", 0.1789, 0.7217, 0.8528], ["Si", 0.1709, 0.367, 0.6235], ["O", 0.8332, 0.5132, 0.2726], ["O", 0.8205, 0.049, 0.5337], ["O", 0.4921, 0.4119, 0.4931], ["O", 0.418, 0.7509, 0.3987], ["O", 0.6022, 0.16, 0.7443], ["O", 0.5829, 0.6788, 0.9346], ["Si", 0.3875, 0.5094, 0.8805], ["O", 0.3899, 0.3867, 0.8348], ["Si", 0.4741, 0.7155, 0.862], ["Si", 0.4044, 0.9035, 0.713], ["O", 0.1444, 0.596, 0.4291], ["O", 0.4487, 0.026, 0.6931], ["O", 0.2078, 0.8741, 0.0425], ["Si", 0.5657, 0.4226, 0.3848], ["Si", 0.2229, 0.2861, 0.1015], ["Si", 0.9365, 0.6114, 0.6886], ["Si", 0.8184, 0.1798, 0.5125], ["O", 0.9298, 0.3457, 0.1112], ["Si", 0.2519, 0.6714, 0.9486], ["O", 0.0784, 0.0795, 0.5001], ["O", 0.7742, 0.8087, 0.7835], ["P", 0.1949, 0.0013, 0.0411], ["Si", 0.9989, 0.4005, 0.8014], ["Si", 0.0248, 0.425, 0.0594], ["O", 0.2317, 0.4203, 0.3628], ["O", 0.0672, 0.8936, 0.8197], ["O", 0.9775, 0.6739, 0.2845], ["O", 0.4477, 0.2399, 0.6255], ["P", 0.023, 0.7905, 0.3158], ["O", 0.8308, 0.6202, 0.4513], ["O", 0.725, 0.3205, 0.8142], ["O", 0.1085, 0.786, 0.6461], ["Si", 0.8166, 0.2448, 0.7554], ["O", 0.938, 0.2817, 0.7956], ["P", 0.1322, 0.4753, 0.4108], ["O", 0.2993, 0.3946, 0.6077], ["O", 0.9968, 0.5373, 0.1264], ["O", 0.3185, 0.2768, 0.0076], ["P", 0.7665, 0.5623, 0.3714], ["O", 0.2806, 0.0596, 0.1005], ["O", 0.7789, 0.8328, 0.5767], ["O", 0.3726, 0.7291, 0.9497], ["Si", 0.253, 0.2595, 0.3435], ["Si", 0.4712, 0.1515, 0.7218], ["O", 0.6811, 0.6435, 0.3071], ["Si", 0.6708, 0.2162, 0.3148], ["P", 0.1594, 0.1102, 0.5919], ["O", 0.5134, 0.7084, 0.2137], ["O", 0.6392, 0.0062, 0.8817], ["O", 0.2884, 0.9132, 0.4239], ["O", 0.1557, 0.2335, 0.6103], ["Si", 0.1689, 0.9735, 0.8011], ["O", 0.5424, 0.2904, 0.9501], ["O", 0.6247, 0.5686, 0.1251], ["Si", 0.1135, 0.7027, 0.5339], ["Si", 0.6673, 0.3358, 0.9327], ["O", 0.0737, 0.0061, 0.0865], ["O", 0.1527, 0.399, 0.0836], ["O", 0.0299, 0.4621, 0.3324], ["O", 0.4052, 0.8481, 0.5939], ["Si", 0.9638, 0.5481, 0.253], ["P", 0.7403, 0.7535, 0.6804], ["O", 0.6239, 0.7216, 0.6631], ["O", 0.6694, 0.4687, 0.949], ["O", 0.4008, 0.1784, 0.831], ["O", 0.6735, 0.9888, 0.6744], ["O", 0.4532, 0.0539, 0.4336], ["Si", 0.2198, 0.7882, 0.146], ["O", 0.13, 0.0598, 0.7022], ["O", 0.0106, 0.4355, 0.9283], ["P", 0.6765, 0.0583, 0.7817], ["O", 0.4395, 0.6009, 0.7978], ["Si", 0.5588, 0.0046, 0.3695], ["O", 0.9468, 0.8784, 0.2913], ["O", 0.5777, 0.313, 0.3137], ["Si", 0.0274, 0.1156, 0.1467], ["O", 0.8143, 0.6485, 0.6588], ["O", 0.3366, 0.8123, 0.2016], ["O", 0.0235, 0.6154, 0.5881], ["O", 0.4755, 0.8283, 0.7949], ["O", 0.7671, 0.2464, 0.2296], ["Si", 0.835, 0.2526, 0.1147], ["O", 0.7458, 0.275, 0.0206], ["O", 0.1197, 0.394, 0.7411], ["Si", 0.036, 0.1593, 0.3939], ["O", 0.9253, 0.211, 0.4411], ["O", 0.2486, 0.7195, 0.5282], ["Si", 0.0823, 0.7688, 0.7741], ["O", 0.2654, 0.5426, 0.9173], ["O", 0.927, 0.486, 0.7326], ["O", 0.9051, 0.1402, 0.1021], ["O", 0.643, 0.9568, 0.4587], ["O", 0.0589, 0.7839, 0.4376], ["O", 0.793, 0.1159, 0.7874], ["O", 0.8139, 0.2514, 0.6232], ["O", 0.2746, 0.076, 0.5569], ["Si", 0.7306, 0.9536, 0.5588], ["Si", 0.4404, 0.8026, 0.2799], ["O", 0.1229, 0.2555, 0.3787], ["Si", 0.3977, 0.3299, 0.5429], ["Si", 0.3368, 0.8054, 0.4904], ["O", 0.2809, 0.9183, 0.7622], ["P", 0.5822, 0.6085, 0.2352], ["O", 0.3475, 0.2692, 0.4382], ["O", 0.2854, 0.2837, 0.2173], ["O", 0.9819, 0.6855, 0.7896], ["O", 0.0207, 0.0998, 0.2784], ["O", 0.1163, 0.2048, 0.106], ["O", 0.1002, 0.4191, 0.5231], ["Si", 0.3218, 0.0413, 0.4301], ["Si", 0.5862, 0.5601, 0.9934], ["O", 0.1878, 0.0376, 0.9169], ["O", 0.5189, 0.5189, 0.2979], ["Si", 0.4129, 0.2811, 0.9139], ["O", 0.4635, 0.5106, 0.9925], ["O", 0.2089, 0.6767, 0.0757]]}, "structure_after_r2scan": {"lattice_angstrom": [[12.096, -0.15, 0.227], [-0.15, 12.734, 0.379], [0.227, 0.379, 11.848]], "sites_fractional": [["O", 0.608, 0.1026, 0.2973], ["O", 0.2605, 0.1037, 0.3322], ["O", 0.5307, 0.9089, 0.2889], ["O", 0.1565, 0.7773, 0.2508], ["O", 0.6871, 0.4561, 0.4084], ["O", 0.7025, 0.2121, 0.4472], ["O", 0.1878, 0.7184, 0.8505], ["Si", 0.1593, 0.353, 0.6186], ["O", 0.8416, 0.5162, 0.2752], ["O", 0.8138, 0.0532, 0.5414], ["O", 0.4828, 0.4042, 0.4848], ["O", 0.4112, 0.7606, 0.3996], ["O", 0.5989, 0.1568, 0.7385], ["O", 0.6033, 0.6772, 0.9263], ["Si", 0.4055, 0.5183, 0.8686], ["O", 0.4079, 0.4014, 0.8223], ["Si", 0.5142, 0.7181, 0.8261], ["Si", 0.3994, 0.9089, 0.7123], ["O", 0.141, 0.5995, 0.44], ["O", 0.4359, 0.0322, 0.6975], ["O", 0.2029, 0.8797, 0.0463], ["Si", 0.5631, 0.4166, 0.3753], ["Si", 0.2209, 0.2945, 0.0934], ["Si", 0.9286, 0.6101, 0.7067], ["Si", 0.8114, 0.1801, 0.5144], ["O", 0.9311, 0.3484, 0.1227], ["Si", 0.276, 0.6715, 0.9371], ["O", 0.0637, 0.0818, 0.4978], ["O", 0.7948, 0.8182, 0.8058], ["P", 0.1924, 0.002, 0.0384], ["Si", 0.9875, 0.3986, 0.8031], ["Si", 0.0255, 0.4286, 0.0618], ["O", 0.2472, 0.448, 0.3629], ["O", 0.0615, 0.8746, 0.8318], ["O", 0.9818, 0.675, 0.2774], ["O", 0.4473, 0.2288, 0.6093], ["P", 0.0367, 0.783, 0.3089], ["O", 0.8236, 0.5971, 0.4676], ["O", 0.7138, 0.3227, 0.8068], ["O", 0.0936, 0.7806, 0.6489], ["Si", 0.8071, 0.2458, 0.7603], ["O", 0.9253, 0.2838, 0.8051], ["P", 0.1426, 0.4866, 0.4093], ["O", 0.2911, 0.3693, 0.6057], ["O", 0.9998, 0.5401, 0.1165], ["O", 0.3136, 0.2902, 0.9935], ["P", 0.7683, 0.5512, 0.3764], ["O", 0.2812, 0.0597, 0.0886], ["O", 0.7603, 0.8388, 0.5947], ["O", 0.3994, 0.7197, 0.9245], ["Si", 0.2571, 0.2331, 0.3314], ["Si", 0.4665, 0.1516, 0.7188], ["O", 0.6875, 0.6349, 0.3113], ["Si", 0.6639, 0.2155, 0.3179], ["P", 0.1429, 0.1062, 0.5918], ["O", 0.5261, 0.7105, 0.2214], ["O", 0.6186, 0.0186, 0.9041], ["O", 0.2685, 0.9088, 0.4289], ["O", 0.1367, 0.2227, 0.6147], ["Si", 0.1577, 0.9603, 0.8022], ["O", 0.5411, 0.2974, 0.9546], ["O", 0.6344, 0.5779, 0.1214], ["Si", 0.108, 0.6975, 0.5401], ["Si", 0.6671, 0.344, 0.933], ["O", 0.0709, 0.0143, 0.0875], ["O", 0.1523, 0.4025, 0.0876], ["O", 0.0439, 0.4745, 0.3259], ["O", 0.3993, 0.8591, 0.5898], ["Si", 0.9727, 0.5546, 0.248], ["P", 0.747, 0.7649, 0.7128], ["O", 0.6246, 0.7287, 0.7207], ["O", 0.6785, 0.4703, 0.9485], ["O", 0.4015, 0.1944, 0.8271], ["O", 0.6718, 0.9874, 0.6988], ["O", 0.4416, 0.0396, 0.4317], ["Si", 0.239, 0.7883, 0.1398], ["O", 0.1101, 0.0439, 0.7016], ["O", 0.0109, 0.4317, 0.9282], ["P", 0.6658, 0.0634, 0.7973], ["O", 0.4658, 0.6038, 0.7777], ["Si", 0.5561, 0.0021, 0.3735], ["O", 0.9732, 0.8728, 0.2707], ["O", 0.5762, 0.312, 0.3073], ["Si", 0.0258, 0.1214, 0.1385], ["O", 0.8108, 0.6631, 0.68], ["O", 0.3579, 0.8218, 0.1871], ["O", 0.0166, 0.6113, 0.6011], ["O", 0.4812, 0.8413, 0.7859], ["O", 0.768, 0.2415, 0.2328], ["Si", 0.8373, 0.2568, 0.1135], ["O", 0.7496, 0.2841, 0.0185], ["O", 0.1065, 0.3858, 0.7361], ["Si", 0.0292, 0.1648, 0.3885], ["O", 0.9188, 0.2161, 0.4347], ["O", 0.2452, 0.7168, 0.5416], ["Si", 0.0806, 0.7577, 0.784], ["O", 0.2812, 0.5475, 0.9082], ["O", 0.91, 0.4855, 0.7445], ["O", 0.9062, 0.1514, 0.091], ["O", 0.6342, 0.9643, 0.4748], ["O", 0.0544, 0.775, 0.4377], ["O", 0.7824, 0.1218, 0.8034], ["O", 0.8141, 0.2479, 0.6241], ["O", 0.2598, 0.0763, 0.553], ["Si", 0.7219, 0.9592, 0.5752], ["Si", 0.4529, 0.8063, 0.2761], ["O", 0.1284, 0.2512, 0.3704], ["Si", 0.3891, 0.3177, 0.5323], ["Si", 0.328, 0.8076, 0.4946], ["O", 0.2711, 0.9131, 0.7586], ["P", 0.5899, 0.6107, 0.2346], ["O", 0.3423, 0.2614, 0.4258], ["O", 0.2883, 0.2834, 0.2083], ["O", 0.9834, 0.6691, 0.8102], ["O", 0.0131, 0.1064, 0.2753], ["O", 0.119, 0.2089, 0.0958], ["O", 0.0972, 0.4133, 0.5166], ["Si", 0.3098, 0.0293, 0.4306], ["Si", 0.5979, 0.5625, 0.9873], ["O", 0.1803, 0.0317, 0.9082], ["O", 0.521, 0.5179, 0.293], ["Si", 0.417, 0.2945, 0.9035], ["O", 0.4746, 0.5122, 0.9871], ["O", 0.2356, 0.6843, 0.07]]}, "run_times": ["r²SCAN and HSE06 on the channel's crystal in our DFT code (4 atoms): 11 s on 16 vCPUs (Intel Xeon).", "melt, quench and vibrations of the glass with PET-MAD, 6 runs (124 atoms): 1,257 to 6,115 s each on 4 vCPUs (AMD EPYC, Intel Xeon).", "r²SCAN relaxation of the glass in our DFT code, 6 runs (124 atoms): 129 to 330 s each on 16 vCPUs (AMD EPYC, Intel Xeon).", "levels of the glass in our DFT code, once with HSE06 and twice with dielectric-dependent PBE0, 6 runs (124 atoms): 301 to 378 s each on 16 vCPUs (AMD EPYC).", "melt and quench of the insulator on the channel with PET-MAD, 10 runs (301 atoms): 1,479 to 1,804 s each on 16 vCPUs (AMD EPYC).", "r²SCAN relaxation of the stack in our DFT code, 10 runs (391 atoms): 347 to 816 s each on 16 vCPUs (AMD EPYC, Intel Xeon)."]}